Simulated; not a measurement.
{"material": "amorphous Zn₀.₉Ta₀.₁O₁.₁₅ on 4H-SiC", "family": "amorphous insulators on GaN and silicon carbide", "design": {"channel": "4H-SiC", "host": "Zn", "guest": "Ta", "share": 0.1, "nitrogen": 0}, "what": "one periodic stack of amorphous Zn₀.₉Ta₀.₁O₁.₁₅ and 4H-SiC(0001), with two interfaces", "formula": "Ta6Zn51C120H24O78Si120", "method": "Quenched from the melt with the learned potential PET-MAD, and partly relaxed in r²SCAN with the channel's inner planes held. The barriers use this stack's line-up, HSE06 edges for the channel, and dielectric-dependent PBE0 edges for the vibrating glass. The channel is two mirrored halves, whose backs are capped with hydrogen and face each other across a gap.", "check_against_measurements": {"summary": "Barriers for holes were compared with 18 photoemission values from three groups, mostly of simple oxides on GaN. A change of insulator within one group's values was 0.63 eV off, against 1.03 eV for predicting no change, but among the metal oxides alone it was hardly better than predicting no change. Barriers for electrons failed the same check (1.6 eV off, no better than no change), and oxynitrides, the interface's own dipole and the other properties are unchecked.", "properties": {"barrier for holes": {"bar": "missed, with an error in a change of 0.63 eV, where 0.5 was allowed and predicting no change gives 1.03", "least_change_taken_as_resolved": "0.65 eV"}}, "failed": {"barrier for electrons": "an error in a change of 1.63 eV, against a bar of 0.50 and 1.60 for predicting no change"}}, "known_limit": "Against 12 measured cases on GaN and SiC, ten of this method's conduction edges were within about 0.8 eV, as often high as low. MgO's was about 3 eV too low, and that of an oxide of Al and Ti 1.5 eV too high. So a change in the barrier for electrons between insulators was no better than predicting none.", "caveats": ["By our own rule, a cell is partly crystallised if its cations' strongest Bragg peak is over half a perfect crystal's. Glassy ones have 0.15 to 0.4 of it, and some lie between.", "The hybrid's gaps of these glasses can miss those of real films by about 2 eV either way. Silica's is 9.9 eV against a measured 8.9 (Afanas'ev and Stesmans, 2000), and MgO's barriers on GaN are 2.3 eV for holes and 0.1 for electrons, against a measured 1.2 and 2.8 (Supardan and colleagues, 2019)."], "quench_ps": 15.0, "partly_crystallised": false, "strongest_bragg_peak_of_the_cations": 0.251, "barriers_ev": {"electrons": -1.008, "holes": 1.433}, "r2scan_gap_at_one_k_point_ev": 2.024, "largest_force_left_ev_angstrom": 0.127, "structure_from_learned_potential": {"lattice_angstrom": [[9.228, 5.328, 0.0], [-9.228, 5.328, 0.0], [0.0, 0.0, 45.667]], "sites_fractional": [["Si", 0.9978, 0.4997, 0.6], ["Si", 0.1676, 0.8356, 0.5995], ["Si", 0.9964, 0.999, 0.6003], ["Si", 0.1663, 0.335, 0.6015], ["Si", 0.3324, 0.6667, 0.5999], ["Si", 0.3299, 0.167, 0.5997], ["Si", 0.4989, 0.5012, 0.601], ["Si", 0.6677, 0.8344, 0.6], ["Si", 0.4987, 0.0032, 0.5996], ["Si", 0.6672, 0.3359, 0.6002], ["Si", 0.8322, 0.6676, 0.6007], ["Si", 0.8311, 0.1653, 0.6002], ["C", 0.1657, 0.6671, 0.5866], ["C", 0.3324, 0.0015, 0.5859], ["C", 0.1634, 0.1667, 0.5869], ["C", 0.3332, 0.5009, 0.5865], ["C", 0.5002, 0.8353, 0.587], ["C", 0.499, 0.3343, 0.587], ["C", 0.6662, 0.6671, 0.5868], ["C", 0.8322, 0.9999, 0.5861], ["C", 0.6656, 0.1684, 0.5863], ["C", 0.8328, 0.5021, 0.5865], ["C", 0.9992, 0.8334, 0.5866], ["C", 0.9989, 0.3335, 0.5869], ["Si", 0.1663, 0.6665, 0.545], ["Si", 0.3332, 0.0003, 0.5447], ["Si", 0.1658, 0.1667, 0.5453], ["Si", 0.3333, 0.5, 0.5453], ["Si", 0.5002, 0.8336, 0.5452], ["Si", 0.4998, 0.3336, 0.5453], ["Si", 0.6665, 0.6666, 0.5452], ["Si", 0.8332, 1.0, 0.5449], ["Si", 0.6664, 0.1671, 0.545], ["Si", 0.8332, 0.5004, 0.5451], ["Si", 0.9997, 0.8332, 0.5451], ["Si", 1.0, 0.3333, 0.5454], ["C", 0.1667, 0.5, 0.5313], ["C", 0.3333, 0.8333, 0.5313], ["C", 0.1667, 1.0, 0.5313], ["C", 0.3333, 0.3333, 0.5313], ["C", 0.5, 0.6667, 0.5313], ["C", 0.5, 0.1667, 0.5313], ["C", 0.6667, 0.5, 0.5313], ["C", 0.8333, 0.8333, 0.5313], ["C", 0.6667, 1.0, 0.5313], ["C", 0.8333, 0.3333, 0.5313], ["C", 0.0, 0.6667, 0.5313], ["C", 0.0, 0.1667, 0.5313], ["Si", 0.1667, 0.5, 0.4898], ["Si", 0.3333, 0.8333, 0.4898], ["Si", 0.1667, 1.0, 0.4898], ["Si", 0.3333, 0.3333, 0.4898], ["Si", 0.5, 0.6667, 0.4898], ["Si", 0.5, 0.1667, 0.4898], ["Si", 0.6667, 0.5, 0.4898], ["Si", 0.8333, 0.8333, 0.4898], ["Si", 0.6667, 1.0, 0.4898], ["Si", 0.8333, 0.3333, 0.4898], ["Si", 0.0, 0.6667, 0.4898], ["Si", 0.0, 0.1667, 0.4898], ["C", 0.1667, 0.6667, 0.476], ["C", 0.3333, 0.0, 0.476], ["C", 0.1667, 0.1667, 0.476], ["C", 0.3333, 0.5, 0.476], ["C", 0.5, 0.8333, 0.476], ["C", 0.5, 0.3333, 0.476], ["C", 0.6667, 0.6667, 0.476], ["C", 0.8333, 0.0, 0.476], ["C", 0.6667, 0.1667, 0.476], ["C", 0.8333, 0.5, 0.476], ["C", 0.0, 0.8333, 0.476], ["C", 0.0, 0.3333, 0.476], ["Si", 0.1667, 0.6667, 0.4347], ["Si", 0.3333, 0.0, 0.4347], ["Si", 0.1667, 0.1667, 0.4347], ["Si", 0.3333, 0.5, 0.4347], ["Si", 0.5, 0.8333, 0.4347], ["Si", 0.5, 0.3333, 0.4347], ["Si", 0.6667, 0.6667, 0.4347], ["Si", 0.8333, 0.0, 0.4347], ["Si", 0.6667, 0.1667, 0.4347], ["Si", 0.8333, 0.5, 0.4347], ["Si", 0.0, 0.8333, 0.4347], ["Si", 0.0, 0.3333, 0.4347], ["C", 1.0, 0.5, 0.421], ["C", 0.1667, 0.8333, 0.421], ["C", 0.0, 0.0, 0.421], ["C", 0.1667, 0.3333, 0.421], ["C", 0.3333, 0.6667, 0.421], ["C", 0.3333, 0.1667, 0.421], ["C", 0.5, 0.5, 0.421], ["C", 0.6667, 0.8333, 0.421], ["C", 0.5, 1.0, 0.421], ["C", 0.6667, 0.3333, 0.421], ["C", 0.8333, 0.6667, 0.421], ["C", 0.8333, 0.1667, 0.421], ["Si", 1.0, 0.5, 0.3795], ["Si", 0.1667, 0.8333, 0.3795], ["Si", 0.0, 0.0, 0.3795], ["Si", 0.1667, 0.3333, 0.3795], ["Si", 0.3333, 0.6667, 0.3795], ["Si", 0.3333, 0.1667, 0.3795], ["Si", 0.5, 0.5, 0.3795], ["Si", 0.6667, 0.8333, 0.3795], ["Si", 0.5, 1.0, 0.3795], ["Si", 0.6667, 0.3333, 0.3795], ["Si", 0.8333, 0.6667, 0.3795], ["Si", 0.8333, 0.1667, 0.3795], ["C", 0.1667, 0.6667, 0.3657], ["C", 0.3333, 0.0, 0.3657], ["C", 0.1667, 0.1667, 0.3657], ["C", 0.3333, 0.5, 0.3657], ["C", 0.5, 0.8333, 0.3657], ["C", 0.5, 0.3333, 0.3657], ["C", 0.6667, 0.6667, 0.3657], ["C", 0.8333, 0.0, 0.3657], ["C", 0.6667, 0.1667, 0.3657], ["C", 0.8333, 0.5, 0.3657], ["C", 0.0, 0.8333, 0.3657], ["C", 0.0, 0.3333, 0.3657], ["H", 0.1667, 0.6667, 0.3423], ["H", 0.3333, 0.0, 0.3423], ["H", 0.1667, 0.1667, 0.3423], ["H", 0.3333, 0.5, 0.3423], ["H", 0.5, 0.8333, 0.3423], ["H", 0.5, 0.3333, 0.3423], ["H", 0.6667, 0.6667, 0.3423], ["H", 0.8333, 0.0, 0.3423], ["H", 0.6667, 0.1667, 0.3423], ["H", 0.8333, 0.5, 0.3423], ["H", 0.0, 0.8333, 0.3423], ["H", 0.0, 0.3333, 0.3423], ["Si", 0.0044, 0.504, 0.0002], ["Si", 0.1754, 0.8398, 0.9999], ["Si", 0.0073, 0.0066, 0.0028], ["Si", 0.1703, 0.3344, 0.9999], ["Si", 0.3418, 0.6698, 0.9994], ["Si", 0.3374, 0.1713, 0.0009], ["Si", 0.5044, 0.501, 0.9994], ["Si", 0.6751, 0.8384, 0.9987], ["Si", 0.5067, 0.0038, 0.9993], ["Si", 0.6716, 0.3371, 0.0003], ["Si", 0.8433, 0.6786, 0.9981], ["Si", 0.8347, 0.1696, 0.9994], ["C", 0.1728, 0.67, 0.0129], ["C", 0.34, 0.0046, 0.0136], ["C", 0.1726, 0.1722, 0.015], ["C", 0.3375, 0.5017, 0.0136], ["C", 0.5072, 0.8367, 0.0129], ["C", 0.5048, 0.3366, 0.0139], ["C", 0.6727, 0.6709, 0.0123], ["C", 0.8365, 0.0038, 0.0138], ["C", 0.6701, 0.1699, 0.0141], ["C", 0.839, 0.5076, 0.0127], ["C", 0.0074, 0.8382, 0.0142], ["C", 0.0029, 0.3361, 0.0131], ["Si", 0.1677, 0.6671, 0.0548], ["Si", 0.3346, 0.0007, 0.055], ["Si", 0.1679, 0.168, 0.0558], ["Si", 0.334, 0.5002, 0.0549], ["Si", 0.5015, 0.8338, 0.0547], ["Si", 0.5007, 0.3339, 0.0552], ["Si", 0.6678, 0.6675, 0.0545], ["Si", 0.8329, 0.0004, 0.0552], ["Si", 0.667, 0.167, 0.0551], ["Si", 0.8343, 0.5018, 0.0547], ["Si", 0.001, 0.8335, 0.0553], ["Si", 0.0003, 0.3338, 0.0549], ["C", 0.1667, 0.5, 0.0688], ["C", 0.3333, 0.8333, 0.0688], ["C", 0.1667, 1.0, 0.0688], ["C", 0.3333, 0.3333, 0.0688], ["C", 0.5, 0.6667, 0.0688], ["C", 0.5, 0.1667, 0.0688], ["C", 0.6667, 0.5, 0.0688], ["C", 0.8333, 0.8333, 0.0688], ["C", 0.6667, 1.0, 0.0688], ["C", 0.8333, 0.3333, 0.0688], ["C", 0.0, 0.6667, 0.0688], ["C", 0.0, 0.1667, 0.0688], ["Si", 0.1667, 0.5, 0.1103], ["Si", 0.3333, 0.8333, 0.1103], ["Si", 0.1667, 1.0, 0.1103], ["Si", 0.3333, 0.3333, 0.1103], ["Si", 0.5, 0.6667, 0.1103], ["Si", 0.5, 0.1667, 0.1103], ["Si", 0.6667, 0.5, 0.1103], ["Si", 0.8333, 0.8333, 0.1103], ["Si", 0.6667, 1.0, 0.1103], ["Si", 0.8333, 0.3333, 0.1103], ["Si", 0.0, 0.6667, 0.1103], ["Si", 0.0, 0.1667, 0.1103], ["C", 0.1667, 0.6667, 0.1241], ["C", 0.3333, 0.0, 0.1241], ["C", 0.1667, 0.1667, 0.1241], ["C", 0.3333, 0.5, 0.1241], ["C", 0.5, 0.8333, 0.1241], ["C", 0.5, 0.3333, 0.1241], ["C", 0.6667, 0.6667, 0.1241], ["C", 0.8333, 0.0, 0.1241], ["C", 0.6667, 0.1667, 0.1241], ["C", 0.8333, 0.5, 0.1241], ["C", 0.0, 0.8333, 0.1241], ["C", 0.0, 0.3333, 0.1241], ["Si", 0.1667, 0.6667, 0.1654], ["Si", 0.3333, 0.0, 0.1654], ["Si", 0.1667, 0.1667, 0.1654], ["Si", 0.3333, 0.5, 0.1654], ["Si", 0.5, 0.8333, 0.1654], ["Si", 0.5, 0.3333, 0.1654], ["Si", 0.6667, 0.6667, 0.1654], ["Si", 0.8333, 0.0, 0.1654], ["Si", 0.6667, 0.1667, 0.1654], ["Si", 0.8333, 0.5, 0.1654], ["Si", 0.0, 0.8333, 0.1654], ["Si", 0.0, 0.3333, 0.1654], ["C", 1.0, 0.5, 0.1791], ["C", 0.1667, 0.8333, 0.1791], ["C", 0.0, 0.0, 0.1791], ["C", 0.1667, 0.3333, 0.1791], ["C", 0.3333, 0.6667, 0.1791], ["C", 0.3333, 0.1667, 0.1791], ["C", 0.5, 0.5, 0.1791], ["C", 0.6667, 0.8333, 0.1791], ["C", 0.5, 1.0, 0.1791], ["C", 0.6667, 0.3333, 0.1791], ["C", 0.8333, 0.6667, 0.1791], ["C", 0.8333, 0.1667, 0.1791], ["Si", 1.0, 0.5, 0.2205], ["Si", 0.1667, 0.8333, 0.2205], ["Si", 0.0, 0.0, 0.2205], ["Si", 0.1667, 0.3333, 0.2205], ["Si", 0.3333, 0.6667, 0.2205], ["Si", 0.3333, 0.1667, 0.2205], ["Si", 0.5, 0.5, 0.2205], ["Si", 0.6667, 0.8333, 0.2205], ["Si", 0.5, 1.0, 0.2205], ["Si", 0.6667, 0.3333, 0.2205], ["Si", 0.8333, 0.6667, 0.2205], ["Si", 0.8333, 0.1667, 0.2205], ["C", 0.1667, 0.6667, 0.2344], ["C", 0.3333, 0.0, 0.2344], ["C", 0.1667, 0.1667, 0.2344], ["C", 0.3333, 0.5, 0.2344], ["C", 0.5, 0.8333, 0.2344], ["C", 0.5, 0.3333, 0.2344], ["C", 0.6667, 0.6667, 0.2344], ["C", 0.8333, 0.0, 0.2344], ["C", 0.6667, 0.1667, 0.2344], ["C", 0.8333, 0.5, 0.2344], ["C", 0.0, 0.8333, 0.2344], ["C", 0.0, 0.3333, 0.2344], ["H", 0.1667, 0.6667, 0.2578], ["H", 0.3333, 0.0, 0.2578], ["H", 0.1667, 0.1667, 0.2578], ["H", 0.3333, 0.5, 0.2578], ["H", 0.5, 0.8333, 0.2578], ["H", 0.5, 0.3333, 0.2578], ["H", 0.6667, 0.6667, 0.2578], ["H", 0.8333, 0.0, 0.2578], ["H", 0.6667, 0.1667, 0.2578], ["H", 0.8333, 0.5, 0.2578], ["H", 0.0, 0.8333, 0.2578], ["H", 0.0, 0.3333, 0.2578], ["Zn", 0.4285, 0.9978, 0.8389], ["Zn", 0.4905, 0.6634, 0.6628], ["O", 0.336, 0.7401, 0.7373], ["Zn", 0.4965, 0.1712, 0.6582], ["O", 0.4108, 0.5811, 0.7964], ["O", 0.82, 0.156, 0.6355], ["Ta", 0.6819, 0.5996, 0.8808], ["Zn", 0.8955, 0.3967, 0.7717], ["O", 0.9924, 0.3627, 0.6919], ["O", 0.6875, 0.8423, 0.9614], ["O", 0.3501, 0.2364, 0.7459], ["O", 0.7451, 0.2644, 0.8008], ["O", 0.1263, 0.6591, 0.6855], ["Zn", 0.5895, 0.2577, 0.7136], ["Zn", 0.3311, 0.8296, 0.6599], ["Zn", 0.5713, 0.8352, 0.8657], ["Zn", 0.8453, 0.1698, 0.7086], ["Zn", 0.1886, 0.5936, 0.7657], ["O", 0.3504, 0.6642, 0.9635], ["O", 0.3005, 0.319, 0.9035], ["O", 0.822, 0.3165, 0.9014], ["Zn", 0.1985, 0.1976, 0.9379], ["Zn", 0.2115, 0.6954, 0.8802], ["O", 0.7567, 0.4722, 0.7065], ["O", 0.1025, 0.9876, 0.9174], ["O", 0.985, 0.8426, 0.6846], ["O", 0.2781, 0.7578, 0.7959], ["O", 0.7959, 0.5578, 0.857], ["O", 0.0642, 0.5701, 0.8465], ["Zn", 0.6662, 0.0018, 0.9392], ["O", 0.5372, 0.4175, 0.7959], ["O", 0.166, 0.3285, 0.9638], ["Zn", 0.2233, 0.81, 0.714], ["O", 0.0013, 0.5794, 0.752], ["Zn", 0.9376, 0.3824, 0.8299], ["O", 0.1795, 0.9078, 0.7463], ["Ta", 0.8327, 0.8537, 0.6678], ["O", 0.5013, 0.5048, 0.637], ["O", 0.0661, 0.4196, 0.7957], ["O", 0.3361, 0.1754, 0.9648], ["Zn", 0.1587, 0.4987, 0.6606], ["O", 0.2205, 0.4197, 0.7486], ["Zn", 0.8354, 0.3196, 0.6583], ["O", 0.9924, 0.4996, 0.6363], ["Zn", 0.654, 0.4882, 0.6661], ["O", 0.5224, 0.6461, 0.9016], ["O", 0.493, 0.8414, 0.6839], ["Zn", 0.024, 0.6875, 0.9426], ["Zn", 0.895, 0.8814, 0.8267], ["O", 0.5651, 0.9337, 0.8274], ["Zn", 0.4865, 0.7992, 0.7921], ["O", 0.1746, 0.1832, 0.6918], ["O", 0.4913, 0.0065, 0.636], ["O", 0.8218, 0.1684, 0.9638], ["Zn", 0.6087, 0.1684, 0.8916], ["O", 0.9006, 0.2024, 0.8484], ["Zn", 0.5166, 0.661, 0.9431], ["Zn", 0.0851, 0.2077, 0.8364], ["Zn", 0.3457, 0.0089, 0.9433], ["Zn", 0.9149, 0.5093, 0.8818], ["O", 0.8176, 0.9925, 0.6893], ["O", 0.6739, 0.3412, 0.6363], ["Zn", 0.3915, 0.6049, 0.7224], ["O", 0.4893, 0.3117, 0.6838], ["O", 0.8324, 0.6712, 0.6372], ["Zn", 0.5679, 0.27, 0.8137], ["Zn", 0.1934, 0.0549, 0.8087], ["O", 0.6278, 0.4471, 0.9067], ["Zn", 0.3526, 0.9538, 0.7703], ["Zn", 0.8295, 0.3337, 0.9431], ["Zn", 0.2421, 0.5607, 0.8233], ["O", 0.8792, 0.0441, 0.9179], ["O", 0.985, 0.9833, 0.6363], ["Ta", 0.2022, 0.0855, 0.7248], ["O", 0.6324, 0.9119, 0.7613], ["Zn", 0.0426, 0.2294, 0.7734], ["O", 0.876, 0.2254, 0.7493], ["Zn", 0.1403, 0.947, 0.8788], ["Zn", 0.759, 0.078, 0.8191], ["Zn", 0.1491, 0.339, 0.7093], ["Zn", 0.8472, 0.1497, 0.8879], ["Zn", 0.3317, 0.3351, 0.6632], ["O", 0.4929, 0.4754, 0.8589], ["O", 0.1855, 0.8458, 0.964], ["O", 0.082, 0.0321, 0.8474], ["O", 0.6836, 0.1764, 0.6866], ["Zn", 0.6808, 0.1186, 0.7663], ["O", 0.0498, 0.6834, 0.9027], ["Zn", 0.438, 0.276, 0.8812], ["O", 0.2487, 0.8764, 0.8589], ["O", 0.0126, 0.0179, 0.9675], ["Zn", 0.7033, 0.6055, 0.7256], ["O", 0.5073, 0.9998, 0.9634], ["Ta", 0.383, 0.4041, 0.7717], ["O", 0.2825, 0.0016, 0.6936], ["O", 0.4466, 0.1521, 0.9141], ["Zn", 0.1642, 0.0101, 0.6602], ["O", 0.6761, 0.3408, 0.9647], ["O", 0.8953, 0.0356, 0.7995], ["O", 0.0345, 0.8417, 0.8042], ["O", 0.5314, 0.2026, 0.8548], ["O", 0.005, 0.5053, 0.9631], ["O", 0.3238, 0.1634, 0.6356], ["O", 0.1746, 0.3438, 0.6368], ["O", 0.1738, 0.8419, 0.6358], ["Zn", 0.9555, 0.5126, 0.7109], ["O", 0.6758, 0.8362, 0.6363], ["Zn", 0.5276, 0.9123, 0.724], ["Zn", 0.1773, 0.4999, 0.9464], ["O", 0.3702, 0.6763, 0.8593], ["Zn", 0.1255, 0.751, 0.8247], ["O", 0.5069, 0.534, 0.7416], ["O", 0.32, 0.5018, 0.6859], ["O", 0.8205, 0.7493, 0.7526], ["O", 0.5056, 0.4955, 0.9636], ["O", 0.2071, 0.5267, 0.9062], ["Zn", 0.8294, 0.9251, 0.7618], ["Ta", 0.9118, 0.9044, 0.9332], ["Ta", 0.3316, 0.4918, 0.8824], ["O", 0.8679, 0.7126, 0.9621], ["Zn", 0.6558, 0.0058, 0.6612], ["O", 0.2098, 0.3971, 0.8503], ["O", 0.6302, 0.9952, 0.8955], ["O", 0.7011, 0.7546, 0.8454], ["O", 0.331, 0.6692, 0.636], ["O", 0.5198, 0.0846, 0.7413], ["Zn", 0.5219, 0.3386, 0.9413], ["O", 0.8185, 0.761, 0.9041], ["O", 0.3849, 0.0787, 0.8033], ["Zn", 0.0028, 0.6849, 0.6581], ["Zn", 0.9918, 0.7555, 0.7645], ["Zn", 0.5659, 0.5839, 0.8214], ["O", 0.0389, 0.0699, 0.7438], ["O", 0.2177, 0.2491, 0.7961], ["O", 0.6742, 0.6792, 0.6842]]}, "structure_after_r2scan": {"lattice_angstrom": [[9.228, 5.328, 0.0], [-9.228, 5.328, 0.0], [0.0, 0.0, 45.667]], "sites_fractional": [["Si", 0.9956, 0.4955, 0.5995], ["Si", 0.1654, 0.8326, 0.5992], ["Si", 0.9941, 0.9958, 0.6006], ["Si", 0.1641, 0.332, 0.6013], ["Si", 0.3301, 0.6643, 0.6001], ["Si", 0.3283, 0.1644, 0.5994], ["Si", 0.497, 0.4987, 0.6012], ["Si", 0.6654, 0.8317, 0.6002], ["Si", 0.4971, 0.0005, 0.5993], ["Si", 0.6656, 0.334, 0.6002], ["Si", 0.831, 0.6663, 0.6008], ["Si", 0.829, 0.1623, 0.6002], ["C", 0.1636, 0.6644, 0.5865], ["C", 0.3307, 0.999, 0.5858], ["C", 0.1615, 0.1639, 0.587], ["C", 0.3316, 0.4989, 0.5867], ["C", 0.4983, 0.8326, 0.5871], ["C", 0.4975, 0.3323, 0.587], ["C", 0.6646, 0.6649, 0.587], ["C", 0.8304, 0.9973, 0.5863], ["C", 0.6643, 0.1667, 0.5863], ["C", 0.8313, 0.5004, 0.5866], ["C", 0.9978, 0.8315, 0.5866], ["C", 0.997, 0.3302, 0.5867], ["Si", 0.1661, 0.666, 0.545], ["Si", 0.3329, 0.9999, 0.5447], ["Si", 0.1653, 0.1661, 0.5453], ["Si", 0.3331, 0.4997, 0.5454], ["Si", 0.4999, 0.8331, 0.5452], ["Si", 0.4996, 0.3333, 0.5453], ["Si", 0.6663, 0.6662, 0.5453], ["Si", 0.833, 0.9995, 0.545], ["Si", 0.6662, 0.1668, 0.545], ["Si", 0.8329, 0.5002, 0.5451], ["Si", 0.9994, 0.8329, 0.5451], ["Si", 0.9996, 0.3326, 0.5453], ["C", 0.1667, 0.5, 0.5313], ["C", 0.3333, 0.8333, 0.5313], ["C", 0.1667, 1.0, 0.5313], ["C", 0.3333, 0.3333, 0.5313], ["C", 0.5, 0.6667, 0.5313], ["C", 0.5, 0.1667, 0.5313], ["C", 0.6667, 0.5, 0.5313], ["C", 0.8333, 0.8333, 0.5313], ["C", 0.6667, 1.0, 0.5313], ["C", 0.8333, 0.3333, 0.5313], ["C", 0.0, 0.6667, 0.5313], ["C", 0.0, 0.1667, 0.5313], ["Si", 0.1667, 0.5, 0.4898], ["Si", 0.3333, 0.8333, 0.4898], ["Si", 0.1667, 1.0, 0.4898], ["Si", 0.3333, 0.3333, 0.4898], ["Si", 0.5, 0.6667, 0.4898], ["Si", 0.5, 0.1667, 0.4898], ["Si", 0.6667, 0.5, 0.4898], ["Si", 0.8333, 0.8333, 0.4898], ["Si", 0.6667, 1.0, 0.4898], ["Si", 0.8333, 0.3333, 0.4898], ["Si", 0.0, 0.6667, 0.4898], ["Si", 0.0, 0.1667, 0.4898], ["C", 0.1667, 0.6667, 0.476], ["C", 0.3333, 0.0, 0.476], ["C", 0.1667, 0.1667, 0.476], ["C", 0.3333, 0.5, 0.476], ["C", 0.5, 0.8333, 0.476], ["C", 0.5, 0.3333, 0.476], ["C", 0.6667, 0.6667, 0.476], ["C", 0.8333, 0.0, 0.476], ["C", 0.6667, 0.1667, 0.476], ["C", 0.8333, 0.5, 0.476], ["C", 0.0, 0.8333, 0.476], ["C", 0.0, 0.3333, 0.476], ["Si", 0.1667, 0.6667, 0.4347], ["Si", 0.3333, 0.0, 0.4347], ["Si", 0.1667, 0.1667, 0.4347], ["Si", 0.3333, 0.5, 0.4347], ["Si", 0.5, 0.8333, 0.4347], ["Si", 0.5, 0.3333, 0.4347], ["Si", 0.6667, 0.6667, 0.4347], ["Si", 0.8333, 0.0, 0.4347], ["Si", 0.6667, 0.1667, 0.4347], ["Si", 0.8333, 0.5, 0.4347], ["Si", 0.0, 0.8333, 0.4347], ["Si", 0.0, 0.3333, 0.4347], ["C", 1.0, 0.5, 0.421], ["C", 0.1667, 0.8333, 0.421], ["C", 0.0, 0.0, 0.421], ["C", 0.1667, 0.3333, 0.421], ["C", 0.3333, 0.6667, 0.421], ["C", 0.3333, 0.1667, 0.421], ["C", 0.5, 0.5, 0.421], ["C", 0.6667, 0.8333, 0.421], ["C", 0.5, 1.0, 0.421], ["C", 0.6667, 0.3333, 0.421], ["C", 0.8333, 0.6667, 0.421], ["C", 0.8333, 0.1667, 0.421], ["Si", 1.0, 0.5, 0.3795], ["Si", 0.1667, 0.8333, 0.3795], ["Si", 0.0, 0.0, 0.3795], ["Si", 0.1667, 0.3333, 0.3795], ["Si", 0.3333, 0.6667, 0.3795], ["Si", 0.3333, 0.1667, 0.3795], ["Si", 0.5, 0.5, 0.3795], ["Si", 0.6667, 0.8333, 0.3795], ["Si", 0.5, 1.0, 0.3795], ["Si", 0.6667, 0.3333, 0.3795], ["Si", 0.8333, 0.6667, 0.3795], ["Si", 0.8333, 0.1667, 0.3795], ["C", 0.1667, 0.6667, 0.3657], ["C", 0.3333, 0.0, 0.3657], ["C", 0.1667, 0.1667, 0.3657], ["C", 0.3333, 0.5, 0.3657], ["C", 0.5, 0.8333, 0.3657], ["C", 0.5, 0.3333, 0.3657], ["C", 0.6667, 0.6667, 0.3657], ["C", 0.8333, 0.0, 0.3657], ["C", 0.6667, 0.1667, 0.3657], ["C", 0.8333, 0.5, 0.3657], ["C", 0.0, 0.8333, 0.3657], ["C", 0.0, 0.3333, 0.3657], ["H", 0.1667, 0.6667, 0.3423], ["H", 0.3333, 0.0, 0.3423], ["H", 0.1667, 0.1667, 0.3423], ["H", 0.3333, 0.5, 0.3423], ["H", 0.5, 0.8333, 0.3423], ["H", 0.5, 0.3333, 0.3423], ["H", 0.6667, 0.6667, 0.3423], ["H", 0.8333, 0.0, 0.3423], ["H", 0.6667, 0.1667, 0.3423], ["H", 0.8333, 0.5, 0.3423], ["H", 0.0, 0.8333, 0.3423], ["H", 0.0, 0.3333, 0.3423], ["Si", 0.0008, 0.5009, 0.0], ["Si", 0.1715, 0.8357, 0.9999], ["Si", 0.0042, 0.0038, 0.0022], ["Si", 0.1676, 0.3324, 0.0004], ["Si", 0.3384, 0.6673, 0.9994], ["Si", 0.3344, 0.1681, 0.001], ["Si", 0.5013, 0.4982, 0.9995], ["Si", 0.6711, 0.8344, 0.999], ["Si", 0.504, 0.0012, 0.9994], ["Si", 0.6684, 0.3343, 0.0002], ["Si", 0.8394, 0.6747, 0.9984], ["Si", 0.8322, 0.1669, 0.9994], ["C", 0.1696, 0.667, 0.0129], ["C", 0.3368, 0.0014, 0.0135], ["C", 0.1695, 0.169, 0.0148], ["C", 0.3353, 0.5, 0.0136], ["C", 0.5042, 0.8342, 0.0129], ["C", 0.502, 0.3338, 0.0139], ["C", 0.6695, 0.6677, 0.0125], ["C", 0.8343, 0.001, 0.0135], ["C", 0.6679, 0.1678, 0.014], ["C", 0.8359, 0.5046, 0.0126], ["C", 0.0045, 0.8359, 0.014], ["C", 0.0002, 0.3339, 0.0132], ["Si", 0.1671, 0.6664, 0.0548], ["Si", 0.334, 0.0002, 0.055], ["Si", 0.1673, 0.1673, 0.0556], ["Si", 0.3337, 0.4999, 0.0549], ["Si", 0.501, 0.8333, 0.0547], ["Si", 0.5003, 0.3333, 0.0551], ["Si", 0.6672, 0.6669, 0.0545], ["Si", 0.8326, 0.9999, 0.055], ["Si", 0.6666, 0.1666, 0.055], ["Si", 0.8338, 0.5012, 0.0547], ["Si", 0.0007, 0.8333, 0.0552], ["Si", 0.9997, 0.3334, 0.0549], ["C", 0.1667, 0.5, 0.0688], ["C", 0.3333, 0.8333, 0.0688], ["C", 0.1667, 1.0, 0.0688], ["C", 0.3333, 0.3333, 0.0688], ["C", 0.5, 0.6667, 0.0688], ["C", 0.5, 0.1667, 0.0688], ["C", 0.6667, 0.5, 0.0688], ["C", 0.8333, 0.8333, 0.0688], ["C", 0.6667, 1.0, 0.0688], ["C", 0.8333, 0.3333, 0.0688], ["C", 0.0, 0.6667, 0.0688], ["C", 0.0, 0.1667, 0.0688], ["Si", 0.1667, 0.5, 0.1103], ["Si", 0.3333, 0.8333, 0.1103], ["Si", 0.1667, 1.0, 0.1103], ["Si", 0.3333, 0.3333, 0.1103], ["Si", 0.5, 0.6667, 0.1103], ["Si", 0.5, 0.1667, 0.1103], ["Si", 0.6667, 0.5, 0.1103], ["Si", 0.8333, 0.8333, 0.1103], ["Si", 0.6667, 1.0, 0.1103], ["Si", 0.8333, 0.3333, 0.1103], ["Si", 0.0, 0.6667, 0.1103], ["Si", 0.0, 0.1667, 0.1103], ["C", 0.1667, 0.6667, 0.1241], ["C", 0.3333, 0.0, 0.1241], ["C", 0.1667, 0.1667, 0.1241], ["C", 0.3333, 0.5, 0.1241], ["C", 0.5, 0.8333, 0.1241], ["C", 0.5, 0.3333, 0.1241], ["C", 0.6667, 0.6667, 0.1241], ["C", 0.8333, 0.0, 0.1241], ["C", 0.6667, 0.1667, 0.1241], ["C", 0.8333, 0.5, 0.1241], ["C", 0.0, 0.8333, 0.1241], ["C", 0.0, 0.3333, 0.1241], ["Si", 0.1667, 0.6667, 0.1654], ["Si", 0.3333, 0.0, 0.1654], ["Si", 0.1667, 0.1667, 0.1654], ["Si", 0.3333, 0.5, 0.1654], ["Si", 0.5, 0.8333, 0.1654], ["Si", 0.5, 0.3333, 0.1654], ["Si", 0.6667, 0.6667, 0.1654], ["Si", 0.8333, 0.0, 0.1654], ["Si", 0.6667, 0.1667, 0.1654], ["Si", 0.8333, 0.5, 0.1654], ["Si", 0.0, 0.8333, 0.1654], ["Si", 0.0, 0.3333, 0.1654], ["C", 1.0, 0.5, 0.1791], ["C", 0.1667, 0.8333, 0.1791], ["C", 0.0, 0.0, 0.1791], ["C", 0.1667, 0.3333, 0.1791], ["C", 0.3333, 0.6667, 0.1791], ["C", 0.3333, 0.1667, 0.1791], ["C", 0.5, 0.5, 0.1791], ["C", 0.6667, 0.8333, 0.1791], ["C", 0.5, 1.0, 0.1791], ["C", 0.6667, 0.3333, 0.1791], ["C", 0.8333, 0.6667, 0.1791], ["C", 0.8333, 0.1667, 0.1791], ["Si", 1.0, 0.5, 0.2205], ["Si", 0.1667, 0.8333, 0.2205], ["Si", 0.0, 0.0, 0.2205], ["Si", 0.1667, 0.3333, 0.2205], ["Si", 0.3333, 0.6667, 0.2205], ["Si", 0.3333, 0.1667, 0.2205], ["Si", 0.5, 0.5, 0.2205], ["Si", 0.6667, 0.8333, 0.2205], ["Si", 0.5, 1.0, 0.2205], ["Si", 0.6667, 0.3333, 0.2205], ["Si", 0.8333, 0.6667, 0.2205], ["Si", 0.8333, 0.1667, 0.2205], ["C", 0.1667, 0.6667, 0.2344], ["C", 0.3333, 0.0, 0.2344], ["C", 0.1667, 0.1667, 0.2344], ["C", 0.3333, 0.5, 0.2344], ["C", 0.5, 0.8333, 0.2344], ["C", 0.5, 0.3333, 0.2344], ["C", 0.6667, 0.6667, 0.2344], ["C", 0.8333, 0.0, 0.2344], ["C", 0.6667, 0.1667, 0.2344], ["C", 0.8333, 0.5, 0.2344], ["C", 0.0, 0.8333, 0.2344], ["C", 0.0, 0.3333, 0.2344], ["H", 0.1667, 0.6667, 0.2578], ["H", 0.3333, 0.0, 0.2578], ["H", 0.1667, 0.1667, 0.2578], ["H", 0.3333, 0.5, 0.2578], ["H", 0.5, 0.8333, 0.2578], ["H", 0.5, 0.3333, 0.2578], ["H", 0.6667, 0.6667, 0.2578], ["H", 0.8333, 0.0, 0.2578], ["H", 0.6667, 0.1667, 0.2578], ["H", 0.8333, 0.5, 0.2578], ["H", 0.0, 0.8333, 0.2578], ["H", 0.0, 0.3333, 0.2578], ["Zn", 0.4007, 0.9708, 0.8394], ["Zn", 0.4838, 0.6569, 0.6628], ["O", 0.3152, 0.7101, 0.7357], ["Zn", 0.4953, 0.168, 0.6575], ["O", 0.3729, 0.5421, 0.796], ["O", 0.8162, 0.1503, 0.6355], ["Ta", 0.6596, 0.5814, 0.8805], ["Zn", 0.8693, 0.368, 0.7709], ["O", 0.9747, 0.3429, 0.6924], ["O", 0.6803, 0.8342, 0.9617], ["O", 0.3064, 0.1928, 0.745], ["O", 0.7175, 0.2439, 0.8003], ["O", 0.1007, 0.6376, 0.6857], ["Zn", 0.5601, 0.2287, 0.7137], ["Zn", 0.3315, 0.8342, 0.6595], ["Zn", 0.533, 0.7999, 0.8678], ["Zn", 0.8225, 0.1538, 0.7093], ["Zn", 0.1676, 0.5641, 0.7651], ["O", 0.3448, 0.661, 0.9633], ["O", 0.2806, 0.2953, 0.9061], ["O", 0.8038, 0.2957, 0.9011], ["Zn", 0.1772, 0.1783, 0.9407], ["Zn", 0.1836, 0.6574, 0.8787], ["O", 0.739, 0.4515, 0.7069], ["O", 0.0782, 0.9524, 0.9172], ["O", 0.9846, 0.8619, 0.6902], ["O", 0.2528, 0.7346, 0.793], ["O", 0.7809, 0.5477, 0.8573], ["O", 0.0305, 0.5277, 0.8455], ["Zn", 0.6594, 0.9938, 0.9399], ["O", 0.5023, 0.3826, 0.7958], ["O", 0.1624, 0.3257, 0.9645], ["Zn", 0.2115, 0.7885, 0.7129], ["O", 0.9799, 0.5501, 0.7523], ["Zn", 0.8966, 0.34, 0.8284], ["O", 0.1516, 0.8754, 0.7447], ["Ta", 0.829, 0.8474, 0.6688], ["O", 0.4976, 0.5002, 0.6373], ["O", 0.0363, 0.3816, 0.7955], ["O", 0.3303, 0.1689, 0.9648], ["Zn", 0.1532, 0.4928, 0.6602], ["O", 0.195, 0.3903, 0.7482], ["Zn", 0.8282, 0.3094, 0.6584], ["O", 0.9883, 0.4901, 0.6358], ["Zn", 0.6436, 0.477, 0.6671], ["O", 0.495, 0.6266, 0.9008], ["O", 0.4841, 0.8312, 0.684], ["Zn", 0.0181, 0.6809, 0.942], ["Zn", 0.8662, 0.8328, 0.8266], ["O", 0.5319, 0.898, 0.8286], ["Zn", 0.4519, 0.7618, 0.7934], ["O", 0.1618, 0.166, 0.6908], ["O", 0.4895, 0.0025, 0.6356], ["O", 0.8186, 0.1639, 0.9637], ["Zn", 0.5901, 0.1437, 0.8911], ["O", 0.8691, 0.1644, 0.8479], ["Zn", 0.5078, 0.6525, 0.9427], ["Zn", 0.0501, 0.1602, 0.8373], ["Zn", 0.3375, 0.9983, 0.9438], ["Zn", 0.8906, 0.4845, 0.8809], ["O", 0.8007, 0.9806, 0.689], ["O", 0.6716, 0.3392, 0.6366], ["Zn", 0.3747, 0.5769, 0.7231], ["O", 0.4763, 0.3001, 0.6839], ["O", 0.8336, 0.672, 0.6378], ["Zn", 0.5374, 0.2391, 0.8136], ["Zn", 0.1606, 0.0154, 0.8094], ["O", 0.6084, 0.43, 0.9064], ["Zn", 0.3249, 0.9298, 0.7694], ["Zn", 0.8208, 0.3254, 0.9429], ["Zn", 0.2033, 0.5006, 0.8233], ["O", 0.8682, 0.0313, 0.9183], ["O", 0.9806, 0.9757, 0.6368], ["Ta", 0.157, 0.0421, 0.7222], ["O", 0.6033, 0.8812, 0.7632], ["Zn", 0.0116, 0.193, 0.7734], ["O", 0.8459, 0.1923, 0.7504], ["Zn", 0.0923, 0.88, 0.8793], ["Zn", 0.7288, 0.0186, 0.8217], ["Zn", 0.1333, 0.3196, 0.7075], ["Zn", 0.8286, 0.127, 0.8881], ["Zn", 0.3232, 0.3257, 0.6626], ["O", 0.4666, 0.4457, 0.8598], ["O", 0.1788, 0.8367, 0.9638], ["O", 0.0476, 0.9842, 0.8483], ["O", 0.6672, 0.1633, 0.686], ["Zn", 0.653, 0.0872, 0.7692], ["O", 0.0271, 0.6682, 0.9011], ["Zn", 0.4165, 0.2503, 0.8821], ["O", 0.2222, 0.8369, 0.8579], ["O", 0.0092, 0.0132, 0.9666], ["Zn", 0.6795, 0.5767, 0.7263], ["O", 0.5035, 0.9964, 0.9635], ["Ta", 0.3485, 0.36, 0.7703], ["O", 0.2736, 0.9796, 0.6923], ["O", 0.4354, 0.1359, 0.9143], ["Zn", 0.162, 0.0043, 0.659], ["O", 0.6704, 0.3369, 0.9644], ["O", 0.869, 0.9959, 0.8002], ["O", 0.0084, 0.8022, 0.8041], ["O", 0.507, 0.1748, 0.8549], ["O", 0.9988, 0.5005, 0.9628], ["O", 0.3221, 0.1591, 0.6354], ["O", 0.1689, 0.3374, 0.6367], ["O", 0.1681, 0.835, 0.6358], ["Zn", 0.9369, 0.4935, 0.7107], ["O", 0.6711, 0.8308, 0.6366], ["Zn", 0.507, 0.8872, 0.7248], ["Zn", 0.1722, 0.4947, 0.947], ["O", 0.3377, 0.6322, 0.8571], ["Zn", 0.1059, 0.7127, 0.8232], ["O", 0.4806, 0.4955, 0.7416], ["O", 0.3084, 0.4885, 0.6854], ["O", 0.79, 0.7139, 0.7549], ["O", 0.5014, 0.4912, 0.9637], ["O", 0.1816, 0.5023, 0.9061], ["Zn", 0.7977, 0.8905, 0.7621], ["Ta", 0.895, 0.8865, 0.9335], ["Ta", 0.3034, 0.4574, 0.8831], ["O", 0.8615, 0.7064, 0.9622], ["Zn", 0.6493, 0.9956, 0.6606], ["O", 0.1767, 0.3482, 0.8527], ["O", 0.6103, 0.9706, 0.896], ["O", 0.6686, 0.7212, 0.8444], ["O", 0.3257, 0.6659, 0.6363], ["O", 0.4995, 0.0599, 0.742], ["Zn", 0.5101, 0.3274, 0.9419], ["O", 0.7871, 0.7424, 0.905], ["O", 0.3553, 0.0482, 0.8035], ["Zn", 0.9972, 0.6682, 0.6555], ["Zn", 0.9669, 0.7239, 0.764], ["Zn", 0.5276, 0.548, 0.8211], ["O", 0.0014, 0.035, 0.7427], ["O", 0.1837, 0.2103, 0.7961], ["O", 0.6713, 0.6704, 0.6848]]}, "definitions": "The barrier for holes is the channel's valence edge less the insulator's, and that for electrons is the insulator's conduction edge less the channel's. By our own rule, the glass's valence edge passes over one filled level for every 20 anions, which in oxides usually puts it 0.2 to 0.7 eV under the highest, and with nitrogen can put it further. Its conduction edge passes over up to as many empty levels that are spread over fewer than ten atoms.", "run_times": ["r²SCAN and HSE06 on the channel's crystal (8 atoms): 8 s on 16 vCPUs (Intel Xeon).", "melt, quench and vibrations of the glass with PET-MAD, 6 runs (131 atoms): 2,982 to 3,126 s each on 4 vCPUs (AMD EPYC).", "r²SCAN relaxation of the glass in the DFT code, 6 runs (131 atoms): 144 to 1,215 s each on 16 vCPUs (AMD EPYC, Intel Xeon).", "levels of the glass in the DFT code, once with HSE06 and twice with dielectric-dependent PBE0, 6 runs (131 atoms): 438 to 1,562 s each on 16 vCPUs (AMD EPYC, Intel Xeon).", "melt and quench of the insulator on the channel with PET-MAD, 10 runs (303 atoms): 1,312 to 2,355 s each on 16 vCPUs (AMD EPYC).", "r²SCAN relaxation of the stack in the DFT code, 10 runs (399 atoms): 223 to 503 s each on 16 vCPUs (AMD EPYC, Intel Xeon)."]}